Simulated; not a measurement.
{"formula": "FeAl2Se3S", "space_group": "P1", "property": "magnetic ground state among collinear orders", "method": {"name": "r²SCAN", "program": "dft", "known_error": "On insulators without a U in our tests, it told rightly whether a magnet has a net moment or is an antiferromagnet in 124 of 135, missed measured ordered moments by 0.4 μB on average, and gave an order to 9 of 22 that really have none. Its competing phases and elements may have used any of our builds. Put on one zero, their energies agreed within 0.13 meV per atom in nine of ten, but about one magnetic run in fifty ended in another state."}, "notes": ["The moments are spins alone, and a site's is that within a sphere whose radius is about 0.4 of its atom's shortest bond.", "A label such as Se1 counts that element's sites, in the structure's order."], "caution": "Some of these results are doubtful; see the notes after them.", "values": {"magnetic_order": "antiferromagnetic", "kind_of_order_is_decided_in_this_method": true, "net_moment_μB_per_formula_unit": 0.0, "site_moments_μB": {"Fe": [3.32, -3.32], "Se1": [0.04, -0.04], "Se2": [0.03, -0.03], "Se3": [0.03, -0.03], "S": [0.04, -0.04]}, "list_of_orders": [{"order": "the ground state's order (spins opposed in all of the Fe–Fe pairs at 5.56 Å, none at 5.62 Å, none at 6.58 Å and all at 6.60 Å)", "energy_meV_per_magnetic_atom": -2.7}, {"order": "spins opposed in none of the Fe–Fe pairs at 5.56 Å, all at 5.62 Å, half at 6.58 Å and none at 6.60 Å", "energy_meV_per_magnetic_atom": -2.7}, {"order": "spins opposed in none of the Fe–Fe pairs at 5.56 Å, all at 5.62 Å, half at 6.58 Å and all at 6.60 Å", "energy_meV_per_magnetic_atom": -2.6}, {"order": "spins opposed in all of the Fe–Fe pairs at 5.56 Å, none at 5.62 Å, all at 6.58 Å and none at 6.60 Å", "energy_meV_per_magnetic_atom": -2.3}, {"order": "parallel spins", "energy_meV_per_magnetic_atom": 0}]}, "structure": {"cell": {"a": 5.559, "b": 5.622, "c": 6.581, "alpha": 115.2, "beta": 114.11, "gamma": 90.72}, "sites": [["Fe", "1a", 0, 0, 0], ["Al", "1a", 0.5156, 0.5148, 0.0051], ["Al", "1a", 0.7574, 0.269, 0.5118], ["Se", "1a", 0.1368, 0.1341, 0.7443], ["Se", "1a", 0.3894, 0.882, 0.2686], ["Se", "1a", 0.8932, 0.4051, 0.2689], ["S", "1a", 0.6382, 0.6209, 0.7582]], "relaxed_in": "r²SCAN", "starting_structure": "a calculated one from the Open Quantum Materials Database"}, "ground_state": {"method": "r²SCAN", "program": "dft", "energy_above_hull_meV_per_atom": 18}, "notes_on_the_results": {"notes": ["By their coarse meshes of k-points, the list's energies can be several meV off.", "Spins are opposed in all of the Fe–Fe pairs at 5.56 Å and in none at 5.62 Å. The spins form alternating (100) layers, 4.9 Å apart.", "This is the lowest state found from nine collinear starts. The list's distances and energies, per Fe, are from rougher runs with fewer k-points, on the structure relaxed from parallel spins. With the full k-points, and relaxed only where that promised a gain, this state lies 2.7 meV per Fe below parallel spins. Relaxing this order promised next to no gain, so its structure is the one to which the parallel start relaxed. The list leaves out further states, from −1.5 up.", "Without a U, the gap in r²SCAN of a compound with moments on an open d shell can be several times too narrow."]}}